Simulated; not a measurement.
{"title": "A matched pair for the selective deposition of Ru: Ru(EtCp)₂, with SiMe₂(C₂H₄CF₃)(NMe₂) as the inhibitor, on Ru(0001) and on Si₃N₄", "precursor": "Ru(EtCp)₂ [bis(ethylcyclopentadienyl)ruthenium]", "inhibitor": "SiMe₂(C₂H₄CF₃)(NMe₂) [(dimethylamino)dimethyl(3,3,3-trifluoropropyl)silane]", "series": ["Selective deposition: Ru(EtCp)₂ [bis(ethylcyclopentadienyl)ruthenium], after each inhibitor, on two surfaces. The first is bare Ru(0001), and the second is amorphous Si₃N₄ with 4.3 NH₂ and 4.3 NH per nm²"], "method": "Plane-wave PAW DFT, on periodic slabs. Learned potentials quenched any glass and proposed the poses and paths, and r²SCAN+rVV10 refined the lowest, so it gives the structures, bond lengths and charges. The other functionals' energies are single points on those structures, with hybrids only where the slab has a gap. A lower pose or path may exist, and only a few sorts of first reaction were searched. On a layer those were up to three sorts at what is left of the surface, and one attack on the inhibitor.", "known_errors": "Such calculations failed our test of whether they predict a measured selectivity. A kinetic rule, which we fixed beforehand, turned their energies into a call of growth on one surface, on the other, or with no selectivity. It was right for 22 of 50 published cases (44%), where always saying “no selectivity” is right for 25. Of the 25 selective cases it got 6 and had 3 backwards, and it called 9 of the other 25 selective. Where all the functionals agreed it was right for 19 of 38. On 24 further cases it got 11, as does that same guess. This tests the slabs, the energies and that rule together, and says nothing of any one energy's accuracy. The simpler comparisons of rates that are given here weren't tested themselves, and neither they nor the methods' agreement should be read as a forecast of whether or where a film grows. Each surface is one small, ideal patch, which is taken to stay as it is. A rate is that of the most reactive site that was found, however scarce, so a face with few such sites can seem as reactive as one with many. Steps, grain boundaries, dirt, later reactions, the precursor's decomposition in the gas and the growth of nuclei are left out, so a ratio of first steps' rates isn't a film's selectivity. This method's transition states missed our check against measurements: r²SCAN+rVV10 put 18 of 19, mostly of small molecules on silicon and metals, lower against the gas than experiments do, and was off by 0.38 eV on average (76% of their mean size, or 3.7 decades in a rate at 250 °C), and rev-vdW-DF2 by 0.30 eV (59%). A second check judged r²SCAN+rVV10's mean errors by pass marks that we fixed beforehand. Its measurements are mostly of small molecules, and its desorptions mostly of weakly bound ones, near 200 K. The 55 free-energy barriers to desorption from metals were 22% off, mostly too high, which passes, but is no better than guessing one value for all (rev-vdW-DF2 was 30% off, mostly too low, and misses). Without Au and Ag r²SCAN+rVV10's error is 32%, which would miss. The 31 on bare oxides and graphite were 18% off, which passes (rev-vdW-DF2 was 29% off, and misses). The 20 prefactors of desorption were 1.5 decades off, mostly too high, which only just passes, but is no better than guessing one value for all. The 16 free-energy barriers to a first reaction on metals were 26% off, mostly too low, which misses (rev-vdW-DF2 was 26% off, mostly too low, and misses). The 14 free-energy barriers to a layer's decomposition on metals were 51% off, mostly too high, which misses, and is no better than guessing one value for all (rev-vdW-DF2 was 50% off, and misses). The worst was four times too high, in a perfect layer that left its fragments no free site, and 3 more layers gave no value. The 10 chances that a precursor reacts at a collision were 4.2 decades off, too high in 8, which misses, and is no better than guessing one value for all (rev-vdW-DF2 was 4.0 decades off, too high in 8, and misses). About half of those references are our estimates from the dose that saturates a face, whereas the calculation is for its best site. The 12 chances that H₂ or CH₄ reacts at a collision with a metal were 1.6 decades off, too high in 12, which passes (rev-vdW-DF2 was 1.0 decades off, too high in 10, and passes). The 43 full layers' densities were 27% off, which misses. On metals the outcome was right for 42 of 43 molecules that react on heating, and 18 of 27 that leave whole, which misses. Another 5 of its slowest cases hadn't ended. No rate was checked for a precursor of Mo, Ru or Hf, on a native oxide, or for any precursor on a layer. The Si₃N₄ slab isn't in its lowest form. The values here count from the slab as it was prepared, unless they say otherwise.", "definitions": "Energies are electronic ones, in eV, with no zero-point term. A binding energy, a top and a reaction energy count from the surface and the molecule apart, and are negative where they lie lower. A reaction's top is its highest saddle, or what stands in for one, and its products may lie higher still. Its barrier is that top above the whole molecule's bound state, as it's given. No barrier was searched between that state and the gas or a path's start, so the desorption barrier is taken as the binding's size. A reaction's values are those of the site where its path was followed, and its product may lie lower at another. A table of the fastest reaction's rates takes each method's own fastest at each temperature. But on a layer each reaction's way in from the gas was followed too, and gives the top where it's the harder step. A layer's loss counts from the intact layer, with any co-reactant apart. It's that of one of the better-held molecules, so a weaker one may go sooner, and the last ones later. A method that has no value for it is given r²SCAN+rVV10's in the fates. Those and the uptakes are a freshly dosed layer's, before any co-reactant. A star marks what is bound to the surface, and ·H a molecule or ligand that has taken up a hydrogen.", "rates": {"about": "Rates are by transition-state theory, from each named method's energies on r²SCAN+rVV10's structures, with a value for each temperature. The spread is the range of the methods' logarithms. rev-vdW-DF2 and optB88-vdW are close kin, so their agreement shows little. Gases are ideal, with their translation, rigid rotation, symmetry number and spin. Calculated vibrations are r²SCAN+rVV10's harmonic ones, of the whole molecule and of the surface's light atoms that it engages. A small imaginary one counts as real, and any under 50 cm⁻¹ is raised to that. Estimated vibrations come from a rule of ours, which turns a gas's rigid motions into soft vibrations and is fitted to calculated ones, so their prefactors are only typical ones. On 919 calculated states, most of them outside that fit, it misses the free energy's thermal part by 12% on average (about 13-fold in a rate at 280 °C), and by far more with bulky ligands, so it's shifted to match a like calculated state where there is one. For a bulky precursor that is bonded or reacting on an insulator's layer, that shift instead comes from fits of ours to how tightly its structure is held, made on about 4,000 calculated states. With each face left out in turn, they miss those states' thermal part by 5% on average (about threefold in a rate at 250 °C). They're less sure in the most crowded states, and at a top that is no saddle. On a conductor's layer the same fits are used, and are less sure, since they were made on insulators. They're corrected there by half of their mean miss on the clean face, for that precursor or else for others. Every site is taken to cover 0.2 nm², to match the calculated one, to ignore its neighbours and to trap each molecule that strikes it while it's empty. Desorption follows from that by detailed balance. “At once” marks a constant over kT/h, about 10¹³ s⁻¹, where this theory fails and no spread is given. A reaction's rate is how fast an unreacted site is converted for good, if that were its only reaction. A product can fall back until its by-product leaves, or until a further step uses it up, which is assumed to take a second. Only the time that a site spends unreacted is counted, so a rate can exceed that step's. An H atom that splits off an arriving molecule on a metal is assumed not to return. The rate includes the wait for a molecule, so it can't exceed the collisions, and methods that all reach that limit may still differ on the barrier. Tunnelling, other conformers and a weakly bound molecule's free gliding are left out, so the spread isn't the whole error. These are single steps on an ideal face, and not rates of growth.", "celsius": [150, 250, 350], "pressures_Pa": {"precursor": 10, "inhibitor": 100}}, "surfaces": {"Ru(0001)": {"is": "bare Ru(0001)", "work_function_eV": {"r²SCAN+rVV10": 5.15}}, "Si₃N₄": {"is": "amorphous Si₃N₄ with 4.3 NH₂ and 4.3 NH per nm²", "note": "This is one patch of 1.2 nm² of one glass, whose sites differ from each other and from other patches'. Its top has tetrahedra that share an edge, which may be unusually reactive.", "slab's_band_edges_from_the_vacuum_eV": {"r²SCAN+rVV10": {"highest_filled": -4.53, "lowest_empty": -0.76}, "HSE06-D3(BJ)": {"highest_filled": -5.15, "lowest_empty": -0.75}}}}, "precursor_on_the_clean_surfaces": {"Ru(0001)": {"cell": "1.01 nm², 64 atoms before the gas, 3×3 k-points and 510 eV", "doubts": ["Some of these results are doubtful; see the notes after them."], "whole_molecule": {"held_by": "3 bonds between its Ru and the face's Ru and 5 bonds between its C and the face's Ru", "shortest_distances_Å": {"its Ru to the face's Ru": 2.56, "its C to the face's Ru": 2.14}, "its_most_stretched_bond": "Ru–C, by 114%", "bader_charge_of_the_bound_molecule_e": -0.38, "binding_energy_eV": {"r²SCAN+rVV10": -3.15, "rev-vdW-DF2": -2.7, "optB88-vdW": -2.62, "spread": "0.53 eV (17%)"}, "vibrations": "calculated", "desorption": {"log10_prefactor_per_second_at_250_C": 18.1, "log10_rate_constant_per_second": {"r²SCAN+rVV10": [-20.3, -13.0, -8.0], "rev-vdW-DF2": [-15.0, -8.6, -4.3], "optB88-vdW": [-14.0, -7.9, -3.7], "spread": [6.3, 5.1, 4.3]}}}, "fastest_reaction_by_r²SCAN+rVV10_at_250_C": {"equation": "Ru(EtCp)₂ → C₁₄H₁₇Ru* + H*, by C–H scission", "doubts": ["Its top is the highest structure on the lowest way through all that DFT's search calculated, and may be no true saddle.", "Some of these results are doubtful; see the notes after them."], "sort": "scission of one of its C–H bonds", "lengths_at_its_top_Å": {"C–H, parting": 1.44}, "bader_charge_of_the_gas's_atoms_at_its_end_e": -0.59, "barrier_eV": {"r²SCAN+rVV10": 0.21, "rev-vdW-DF2": 0.18, "optB88-vdW": 0.22, "spread": "0.04 eV (19%)"}, "vibrations": "calculated", "log10_prefactor_per_second_at_250_C": 13.0, "notes_on_the_results": {"doubts": ["An approximate top stands in for its transition state, so its rate is rough.", "On its path the molecule comes near its periodic image, so the values include that contact."]}}, "log10_rate_of_the_fastest_reaction_per_site_per_second": {"r²SCAN+rVV10": [4.2, 4.1, 4.1], "rev-vdW-DF2": [4.2, 4.1, 4.1], "optB88-vdW": [4.2, 4.1, 4.1], "spread": [0.0, 0.0, 0.0]}, "other_reactions": [{"equation": "Ru(EtCp)₂ → Ru(EtCp)* + EtCp*", "no_result": "DFT followed it, but its top, its product or its rate was unsound, so its values are left out. As calculated it wasn't clearly faster than those that are given, though it might be."}], "notes_on_the_results": {"doubts": ["The bound molecule comes within 2.3 Å of its periodic image, so its energy includes that contact.", "The bound molecule has a bond far longer than in the gas (Ru–C, by 114%), so it's only loosely called whole. Its binding, and the barriers that count from it, are those of a molecule that has already opened or partly come apart."]}}, "Si₃N₄": {"cell": "1.16 nm², 105 atoms before the gas, 1×1 k-points and 510 eV", "doubts": ["Some of these results are doubtful; see the notes after them."], "whole_molecule": {"held_by": "no bond or hydrogen bond, going by distances", "shortest_distances_Å": {"its H to the face's Si": 2.65}, "bader_charge_of_the_bound_molecule_e": -0.01, "binding_energy_eV": {"r²SCAN+rVV10": -0.91, "rev-vdW-DF2": -0.8, "optB88-vdW": -1.08, "HSE06-D3(BJ)": -1.05, "ωB97M-V": -1.04, "spread": "0.28 eV (31%)"}, "vibrations": "calculated", "desorption": {"log10_prefactor_per_second_at_250_C": 17.6, "log10_rate_constant_per_second": {"r²SCAN+rVV10": [8.0, 9.8, 11.0], "rev-vdW-DF2": [9.3, 10.9, 12.0], "optB88-vdW": [6.0, 8.2, 9.7], "HSE06-D3(BJ)": [6.3, 8.5, 9.9], "ωB97M-V": [6.5, 8.6, 10.0], "spread": [3.3, 2.7, 2.3]}}}, "fastest_reaction_by_r²SCAN+rVV10_at_250_C": {"equation": "N–H* + Ru(EtCp)₂ → N–Ru(EtCp)* + EtCpH", "doubts": ["Some of these results are doubtful; see the notes after them."], "sort": "exchange of its EtCp with the face's N–H", "lengths_at_its_top_Å": {"N–H, parting": 1.43, "H–C, forming": 1.29, "Ru–N, forming": 2.11}, "barrier_eV": {"r²SCAN+rVV10": 2.53, "rev-vdW-DF2": 2.42, "optB88-vdW": 2.37, "HSE06-D3(BJ)": 2.73, "ωB97M-V": 3.03, "spread": "0.66 eV (26%)"}, "reaction_energy_with_the_by_product_in_the_gas_eV": {"r²SCAN+rVV10": 1.74, "rev-vdW-DF2": 1.67, "optB88-vdW": 1.47, "HSE06-D3(BJ)": 1.69, "ωB97M-V": 1.82, "spread": "0.35 eV (20%)"}, "desorption_barrier_of_the_by_product_eV": {"r²SCAN+rVV10": 0.66, "rev-vdW-DF2": 0.56, "optB88-vdW": 0.74, "HSE06-D3(BJ)": 0.54, "ωB97M-V": 0.48, "spread": "0.26 eV (39%)"}, "vibrations": "calculated", "log10_prefactor_per_second_at_250_C": 12.3, "notes_on_the_results": {"doubts": ["A stretch of its way has no located saddle, and a higher one may lie there.", "A path with a saddle 0.18 eV lower was passed over, for its poorer product or its other stages."]}}, "log10_rate_of_the_fastest_reaction_per_site_per_second": {"r²SCAN+rVV10": [-20.0, -16.4, -14.0], "rev-vdW-DF2": [-20.1, -16.5, -14.1], "optB88-vdW": [-16.2, -13.4, -11.4], "HSE06-D3(BJ)": [-20.8, -17.1, -14.5], "ωB97M-V": [-24.4, -20.1, -17.0], "spread": [8.2, 6.7, 5.6]}, "notes_on_the_results": {"doubts": ["The bound molecule comes within 2.7 Å of its periodic image, so its energy includes that contact."]}}}, "inhibitor_on_the_clean_surfaces": {"Ru(0001)": {"cell": "1.01 nm², 64 atoms before the gas, 3×3 k-points and 570 eV", "whole_molecule": {"held_by": "1 bond between its N and the face's Ru", "shortest_distances_Å": {"its N to the face's Ru": 2.35}, "its_most_stretched_bond": "Si–N, by 5%", "bader_charge_of_the_bound_molecule_e": -0.02, "binding_energy_eV": {"r²SCAN+rVV10": -1.64, "rev-vdW-DF2": -1.23, "optB88-vdW": -1.36, "spread": "0.41 eV (25%)"}, "vibrations": "calculated", "desorption": {"log10_prefactor_per_second_at_250_C": 19.9, "log10_rate_constant_per_second": {"r²SCAN+rVV10": [0.7, 4.4, 6.8], "rev-vdW-DF2": [5.6, 8.4, 10.2], "optB88-vdW": [4.1, 7.1, 9.2], "spread": [4.9, 4.0, 3.4]}}}, "fastest_reaction_by_r²SCAN+rVV10_at_250_C": {"equation": "SiMe₂(C₂H₄CF₃)(NMe₂) → C₇H₁₅F₃NSi* + H*, by C–H scission", "doubts": ["Some of these results are doubtful; see the notes after them."], "sort": "scission of one of its C–H bonds", "lengths_at_its_top_Å": {"C–H, parting": 1.44}, "bader_charge_of_the_gas's_atoms_at_its_end_e": -0.66, "barrier_eV": {"r²SCAN+rVV10": 0.31, "rev-vdW-DF2": 0.34, "optB88-vdW": 0.46, "spread": "0.15 eV (48%)"}, "vibrations": "calculated", "log10_prefactor_per_second_at_250_C": 12.3, "notes_on_the_results": {"doubts": ["On its path the molecule comes near its periodic image, so the values include that contact.", "Its reaction energy is that of a lower form of the product, to which no way was calculated."]}}, "log10_rate_of_the_fastest_reaction_per_site_per_second": {"r²SCAN+rVV10": [5.3, 5.2, 5.2], "rev-vdW-DF2": [5.3, 5.2, 5.0], "optB88-vdW": [5.3, 5.2, 5.0], "spread": [0.0, 0.0, 0.2]}, "other_reactions": [{"equation": "SiMe₂(C₂H₄CF₃)(NMe₂) → SiMe₂(C₂H₄CF₃)* + NMe₂*", "doubts": ["Some of these results are doubtful; see the notes after them."], "notes_on_the_results": {"doubts": ["On its path the molecule comes near its periodic image, so the values include that contact.", "Its reaction energy is that of a lower form of the product, to which no way was calculated."]}}]}, "Si₃N₄": {"cell": "1.16 nm², 105 atoms before the gas, 1×1 k-points and 570 eV", "whole_molecule": {"held_by": "1 hydrogen bond between its N and the face's H and 1 hydrogen bond between its F and the face's H", "shortest_distances_Å": {"its N to the face's H": 2.18, "its F to the face's H": 2.12}, "bader_charge_of_the_bound_molecule_e": -0.03, "binding_energy_eV": {"r²SCAN+rVV10": -0.9, "rev-vdW-DF2": -0.76, "optB88-vdW": -1.06, "HSE06-D3(BJ)": -0.9, "ωB97M-V": -0.96, "spread": "0.30 eV (33%)"}, "vibrations": "calculated", "desorption": {"log10_prefactor_per_second_at_250_C": 18.8, "log10_rate_constant_per_second": {"r²SCAN+rVV10": [9.4, 11.2, 12.4], "rev-vdW-DF2": [11.0, 12.5, "at once"], "optB88-vdW": [7.4, 9.6, 11.1], "HSE06-D3(BJ)": [9.3, 11.1, 12.3], "ωB97M-V": [8.6, 10.5, 11.8], "spread": [3.6, 2.9, null]}}}, "fastest_reaction_by_r²SCAN+rVV10_at_250_C": {"equation": "N–H* + SiMe₂(C₂H₄CF₃)(NMe₂) → N–SiMe₂(C₂H₄CF₃)* + HNMe₂", "sort": "exchange of its NMe₂ with the face's N–H", "lengths_at_its_top_Å": {"N–H, parting": 1.76, "H–N, forming": 1.06, "Si–N, forming": 2.52}, "barrier_eV": {"r²SCAN+rVV10": 1.38, "rev-vdW-DF2": 1.31, "optB88-vdW": 1.36, "HSE06-D3(BJ)": 1.36, "ωB97M-V": 1.4, "spread": "0.09 eV (7%)"}, "top_eV": {"r²SCAN+rVV10": 0.49, "rev-vdW-DF2": 0.55, "optB88-vdW": 0.3, "HSE06-D3(BJ)": 0.46, "ωB97M-V": 0.44, "spread": "0.25 eV (51%)"}, "reaction_energy_with_the_by_product_in_the_gas_eV": {"r²SCAN+rVV10": -0.58, "rev-vdW-DF2": -0.49, "optB88-vdW": -0.68, "HSE06-D3(BJ)": -0.67, "ωB97M-V": -0.64, "spread": "0.19 eV (33%)"}, "desorption_barrier_of_the_by_product_eV": {"r²SCAN+rVV10": 0.44, "rev-vdW-DF2": 0.36, "optB88-vdW": 0.47, "HSE06-D3(BJ)": 0.49, "ωB97M-V": 0.46, "spread": "0.13 eV (30%)"}, "vibrations": "calculated", "log10_prefactor_per_second_at_250_C": 11.0}, "log10_rate_of_the_fastest_reaction_per_site_per_second": {"r²SCAN+rVV10": [-9.7, -8.4, -7.5], "rev-vdW-DF2": [-10.5, -9.0, -8.0], "optB88-vdW": [-7.5, -6.6, -6.0], "HSE06-D3(BJ)": [-9.3, -8.1, -7.2], "ωB97M-V": [-9.1, -7.9, -7.1], "spread": [3.0, 2.4, 2.0]}}}, "inhibitor_layers": {"Ru(0001)": {"form": "a layer of SiC₇H₁₅NF₃ from SiMe₂(C₂H₄CF₃)(NMe₂), held by C–Ru and N–Ru bonds (SiMe₂(C₂H₄CF₃)(NMe₂) → SiC₇H₁₅NF₃* + ½ H₂)", "molecules_in_the_cell": 3, "molecules_per_nm2": 1.9, "height_Å": 6.2, "bonds_to_the_face": {"C–Ru": {"for_each_molecule": 2.7, "mean_Å": 2.29}, "N–Ru": {"for_each_molecule": 1.0, "mean_Å": 2.36}}, "share_of_the_face_hidden_from_above": 0.92, "widest_opening_from_above_Å": 1.3, "widest_opening_with_one_missing_Å": 5.2, "energy_of_adding_the_first_eV": {"r²SCAN+rVV10": -1.74, "rev-vdW-DF2": -1.38, "optB88-vdW": -1.37, "spread": "0.37 eV (21%)"}, "loss_by_heat": {"equation": "C₇H₁₅F₃NSi* → CH₂* + C₆H₁₃F₃NSi*", "doubts": ["Only the scission of one of each molecule's Si–C bonds was searched. Its other bonds may part far sooner.", "Some of these results are doubtful; see the notes after them."], "vibrations": "calculated and estimated", "log10_rate_of_crossing_its_top_per_molecule_per_second": {"rev-vdW-DF2": [10.7, 11.3], "optB88-vdW": [10.1, 10.6, 10.9]}, "notes_on_the_results": {"doubts": ["By r²SCAN+rVV10 at 250 °C its product mostly falls back, so its rate of crossing is an upper limit on its decomposing by this path.", "In C₇H₁₅F₃NSi* → CH₂* + C₆H₁₃F₃NSi* nothing was followed to the gas. Its products lie where the path ended, which may be far above their lowest places. So the molecule may decompose nearly as fast as it crosses that top."]}}}, "Si₃N₄": {"no_layer": "No layer was built, since by r²SCAN+rVV10 the whole molecule leaves within a second even at 100 °C, and no reaction that was found would leave a lasting product within an hour at 1 kPa and up to 400 °C."}}, "precursor_on_a_layer_with_one_molecule_missing": {"Ru(0001)": {"note": "These take the layer as given, though r²SCAN+rVV10 doesn't show it to stay at 150 or 250 or 350 °C.", "cell": "1.57 nm², with 154 atoms in the slab and its layer, 2×2 k-points and a cutoff of 570 eV", "not_searched": ["No further reaction was searched, since in the learned potential the precursor reacts freely with the face itself."], "whole_molecule": {"held_by": "bonding of its Ru to the face's Ru and bonding of its C to the face's Ru", "shortest_distances_Å": {"its C to the face's Ru": 2.17, "its Ru to the face's Ru": 2.44}, "height_of_its_Ru_above_the_undisturbed_layer's_highest_heavy_atom_Å": -3.4, "bader_charge_of_the_bound_molecule_e": -0.55, "binding_energy_eV": {"r²SCAN+rVV10": -1.74, "rev-vdW-DF2": -1.37, "optB88-vdW": -1.58, "spread": "0.37 eV (21%)"}, "vibrations": "estimated", "desorption": {"log10_prefactor_per_second_at_250_C": 19.7, "log10_rate_constant_per_second": {"r²SCAN+rVV10": [-0.5, 3.4, 6.0], "rev-vdW-DF2": [3.9, 7.0, 9.0], "optB88-vdW": [1.4, 5.0, 7.3], "spread": [4.4, 3.6, 3.0]}}}, "fastest_reaction_by_r²SCAN+rVV10_at_250_C": {"equation": "Ru(EtCp)₂ → C₁₄H₁₇Ru* + H*, by C–H scission", "doubts": ["Some of these results are doubtful; see the notes after them."], "sort": "scission of one of its C–H bonds", "lengths_at_its_top_Å": {"C–H, parting": 1.53}, "barrier_eV": {"r²SCAN+rVV10": 0.62, "rev-vdW-DF2": 0.57, "optB88-vdW": 0.69, "spread": "0.12 eV (19%)"}, "vibrations": "estimated", "log10_prefactor_per_second_at_250_C": 12.7, "notes_on_the_results": {"doubts": ["By r²SCAN+rVV10 at 250 °C its H could return within a second, so its rate holds only if that H is carried off.", "Its saddle wasn't followed down to the reactants and the products."]}}, "log10_rate_of_the_fastest_reaction_per_site_per_second": {"r²SCAN+rVV10": [4.2, 4.1, 4.1], "rev-vdW-DF2": [4.2, 4.1, 3.9], "optB88-vdW": [4.2, 4.1, 4.0], "spread": [0.0, 0.0, 0.2]}}}, "comparison": {"about": "These are calculated steps on ideal slabs, and no forecast of whether or where a film grows, even where the methods agree. A rule that we built on such steps called 22 of 50 published cases of selective deposition rightly (44%), where always saying “no selectivity” gets 25. What follows comes from the same states as the rates above. The precursor's uptake is how often an empty site gains it for at least a second. Where the bound molecule stays that long, every collision is assumed to count, less any that a calculated saddle before that state turns back. Otherwise it's the collisions times the chance of its likeliest reaction that leaves its central atom there. It has a range where a product can fall back or carry that atom off, or where the whole molecule, if it ignored its neighbours, would fill most sites but leaves within a second, as the further step that uses that state up takes a second or no time. Where r²SCAN+rVV10 has a by-product leave within that second, its calculated exit is the further step, and gives no range. By our own criterion the inhibitor stays where a lone molecule takes the layer's form within 100 s at 100 Pa, and then can't return to the gas within a second. A form that loses an H to a metal, or an acidic one to a bare metallic nitride's N or a metal's adsorbed O (whose hop to the metal is assumed), stays instead unless it's over 0.2 eV uphill in free energy, with that H adsorbed or gone as H₂ at 0.1 Pa, and always where we lack the H's energy. The layer is then taken to be complete, unless heat removes one of its molecules, or takes one over the top of a scission on a metal (other than a β hydrogen's), within a second, which may only thin it, and the precursor then has no rate. Nor has it where a form that wouldn't last crosses such a top, or loses one of two fragments other than H, sooner than it returns to the gas. Otherwise, where no form stays the surface is taken to be clean, though a few molecules may still break there, and where only another form does, whose layer wasn't calculated, the precursor has no rate. A layer is full by our own cut-off on what a further molecule gains, and a missing molecule's site is as it was before the inhibitor came. Further bonds, cross-links and reactions of a molecule's leftover ligands are left out, and only a few sorts of loss were searched. A form that has given off a by-product is assumed not to return, though on a hydroxylated oxide it might, by taking a neighbouring OH's proton.", "the_inhibitor's_fate": {"Ru(0001)": {"note": "These leave out a possible way of decomposing, which wasn't searched.", "r²SCAN+rVV10": ["thins or decomposes", "thins or decomposes", "thins or decomposes"], "rev-vdW-DF2": ["thins or decomposes", "thins or decomposes", "thins or decomposes"], "optB88-vdW": ["thins or decomposes", "thins or decomposes", "thins or decomposes"]}, "Si₃N₄": {"r²SCAN+rVV10": ["reacts too slowly to stay", "reacts too slowly to stay", "reacts too slowly to stay"], "rev-vdW-DF2": ["reacts too slowly to stay", "reacts too slowly to stay", "reacts too slowly to stay"], "optB88-vdW": ["reacts too slowly to stay", "reacts too slowly to stay", "reacts too slowly to stay"], "HSE06-D3(BJ)": ["reacts too slowly to stay", "reacts too slowly to stay", "reacts too slowly to stay"], "ωB97M-V": ["reacts too slowly to stay", "reacts too slowly to stay", "reacts too slowly to stay"]}}, "log10_of_the_precursor's_uptake_on_Ru(0001)_over_that_on_Si₃N₄": {"without the inhibitor": {"r²SCAN+rVV10": [24.2, 20.6, 18.1], "rev-vdW-DF2": [24.3, 20.7, 18.2], "optB88-vdW": [20.4, 17.5, 15.5], "spread": [3.9, 3.2, 2.7]}}, "at_250_C": {"without the inhibitor": "By r²SCAN+rVV10, on Ru(0001) the precursor binds by 3.2 eV and stays, and is assumed to be taken up at every collision, which is an upper limit, as any barrier on its way in is left out. On Ru(0001) its bound state already has a bond far longer than in the gas, and so is partly reacted. On Si₃N₄ the precursor is taken up by reacting (N–H* + Ru(EtCp)₂ → N–Ru(EtCp)* + EtCpH), at under 10^-10 s⁻¹. On Si₃N₄ part of that reaction's way has no calculated top, so the rate may be too high. On Si₃N₄ that reaction may have an easier way than the one that is given, so the rate may be too low. Its calculated uptake is at least tenfold faster on Ru(0001) by all 3 methods."}}, "run_times": {"about": "Measured hours of all the calculations that this pair draws on, most of which other records share. A card is a GPU.", "programs": ["dft", "dft", "PET-MAD-S 1.6.0", "dft-python", "simple-dftd3 1.7"], "r²SCAN+rVV10": {"core_hours": 1892.95, "card_hours": 0.31}, "rev-vdW-DF2": {"core_hours": 176.84}, "optB88-vdW": {"core_hours": 212.68}, "HSE06-D3(BJ)": {"core_hours": 6.63, "card_hours": 0.03}, "ωB97M-V": {"core_hours": 35.02, "card_hours": 0.05}, "searches, and other runs": {"core_hours": 502.87, "card_hours": 0.16}}}